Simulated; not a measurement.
{"formula": "Tl3SbSe3", "space_group": "P2_13", "property": "Mössbauer parameters", "of": {"nucleus": "121Sb"}, "method": {"name": "r²SCAN+rVV10", "program": "dft", "known_error": "In our tests its isomer shifts missed 16 measured ones by 0.5 mm/s on average, and its quadrupole couplings missed 83 measured ones of various elements, three of them Sb's, by 10% in the median."}, "notes": ["The parameters are for atoms at rest. Velocities are for the γ ray of 37.13 keV. The coupling is eQVzz, for the ground level's tabulated quadrupole moment Q of −543 mb (Stone, IAEA, INDC(NDS)-0833, 2021).", "The isomer shift is against InSb, from the density at the nucleus by a straight line that is fitted to the measured shifts of 16 sites. In our tests that line put InSb itself at +0.47 mm/s, and not at zero. How well it ranks similar crystals hasn't been tested.", "Spin–orbit coupling is left out, which can move the gradients at and beside Tl and Sb. In our tests it moved some heavy elements' by next to nothing, and Bi's in Bi₂Se₃ by over half.", "The remaining notes are on the crystal's structure and ground state.", "The gap in r²SCAN+rVV10 is typically 20 to 30% too narrow, by our tests.", "With spin–orbit coupling a gap in r²SCAN+rVV10 is usually too narrow, so it needn't be nearer the real one than the gap without."], "caution": "The crystal's structure or ground state is in some doubt; see the notes after the results.", "structure": {"cell": {"a": 9.45}, "sites": [["Tl", "4a", 0.0505, 0.0505, 0.0505], ["Tl", "4a", 0.5905, 0.5905, 0.5905], ["Tl", "4a", 0.8052, 0.8052, 0.8052], ["Sb", "4a", 0.3021, 0.3021, 0.3021], ["Se", "12b", 0.0529, 0.2368, 0.3962]], "relaxed_in": "r²SCAN+rVV10", "starting_structure": "a calculated one from the Materials Project"}, "values": {"sites": {"Sb": {"isomer_shift_mm_per_s": -3.67, "quadrupole_coupling_mm_per_s": 8.5, "Vzz_1e21_V_per_m2": -19.4, "asymmetry": 0, "Vzz_axis": "along ⟨111⟩"}}}, "ground_state": {"method": "r²SCAN+rVV10", "program": "dft", "energy_above_hull_meV_per_atom": 0, "magnetic_order": "none"}, "notes_on_the_results": {"notes": ["By Löwdin's projections, Sb's valence shell holds 1.77 s and 2.61 p electrons, of which the p orbital along the axis of Vzz holds 1.03 electrons, and the two across it 0.79 each on average. These counts move charge from anions to cations, so they compare only between sites with like neighbours, and to about 0.03 electron. In our tests such counts followed large changes of a gradient, but not always those of about 10%. In a few test crystals an s electron was worth about −19 mm/s of shift, and a p electron +1.", "The remaining notes are on the crystal's structure and ground state.", "Learned potentials relaxed some other structures of this formula and put them higher, and DFT didn't calculate them, so one may still be lower.", "The ground state's band edges weren't searched for again with spin–orbit coupling, so its gap with that may be too wide."]}, "run_times": {"this_property": ["r²SCAN+rVV10 single point with electric field gradients (28 atoms, 54 k-points): 20 s on 16 vCPUs (AMD EPYC).", "r²SCAN+rVV10 single point (28 atoms, 54 k-points): 32 s on 16 vCPUs (AMD EPYC).", "Together these used 14 vCPU-minutes."]}}